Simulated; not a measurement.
{"material": "amorphous Ge₂₆S₅₈Te₁₆", "nominal_atomic_percent": {"Ge": 26.0, "S": 58.0, "Te": 16.0}, "how_its_cells_were_made": "A learned potential (a NEP) cooled 6 melts of about 100 atoms (starting temperature 1200 K) at 0.7 K/ps, under 0.3 GPa, and another, PET-MAD, annealed them. VASP, in r²SCAN+rVV10 without spin, then relaxed each glass's atoms and volume at 0 K. The melts were cooled under a load, which was chosen to bring six trial glasses near their measured densities. So fast a quench leaves more disorder than a real glass has, and the composition may really crystallise or unmix.", "cell": "Number 1 of 6. One cell's values scatter about the glass's.", "atoms_in_the_cell": {"Ge": 26, "S": 58, "Te": 16}, "structure": {"method": "A learned potential's quench, last relaxed in r²SCAN+rVV10 by our DFT code.", "cubic_cell_side_angstrom": 14.134, "positions_angstrom": {"Ge": [[8.8, 0.37, 14.07], [12.3, 2.14, 4.43], [13.87, 11.83, 6.36], [13.26, 5.23, 3.46], [3.99, 5.24, 11.28], [8.54, 5.47, 2.39], [3.21, 3.18, 8.49], [2.66, 11.35, 8.4], [0.7, 8.24, 2.67], [14.13, 13.31, 3.23], [10.6, 5.07, 5.44], [10.68, 4.95, 9.06], [3.7, 1.85, 11.6], [7.43, 8.8, 1.54], [4.24, 12.51, 11.2], [5.16, 9.38, 7.06], [2.83, 7.59, 5.44], [5.7, 12.64, 7.67], [0.78, 10.81, 1.17], [11.56, 0.06, 1.01], [4.66, 6.19, 8.03], [2.58, 4.34, 3.96], [7.62, 11.73, 1.91], [4.6, 1.5, 3.19], [6.6, 13.9, 4.45], [11.44, 13.53, 6.53]], "S": [[6.21, 7.42, 7.01], [4.27, 0.03, 12.71], [8.23, 12.49, 3.93], [1.5, 2.58, 7.27], [3.94, 6.12, 4.16], [6.8, 1.76, 3.45], [11.76, 11.39, 5.84], [1.45, 12.91, 1.57], [10.81, 13.65, 9.87], [8.9, 4.26, 4.26], [0.62, 4.53, 4.99], [13.51, 13.82, 7.32], [2.56, 6.82, 7.51], [7.21, 4.17, 1.22], [8.09, 1.8, 12.61], [4.04, 9.7, 8.98], [2.34, 4.67, 9.93], [6.79, 10.86, 6.87], [5.89, 10.32, 2.11], [0.09, 10.93, 13.21], [0.15, 6.23, 1.73], [3.43, 2.47, 4.81], [11.35, 4.08, 12.52], [9.86, 13.8, 8.1], [4.1, 1.4, 9.47], [0.77, 10.39, 7.73], [13.31, 1.31, 0.47], [0.73, 8.07, 4.89], [4.97, 4.1, 7.43], [7.58, 7.33, 3.21], [3.71, 1.95, 1.19], [12.12, 12.63, 2.52], [12.02, 3.5, 6.21], [9.84, 1.31, 1.68], [10.13, 5.89, 0.9], [13.25, 9.74, 2.28], [12.74, 8.5, 9.36], [6.09, 12.71, 9.9], [1.04, 11.9, 4.6], [11.78, 6.64, 4.34], [4.4, 10.84, 12.65], [6.66, 0.25, 6.66], [10.55, 13.17, 13.46], [9.16, 10.22, 1.29], [5.32, 6.59, 10.13], [0.21, 1.22, 4.13], [12.11, 3.49, 2.62], [9.73, 2.95, 9.37], [4.56, 13.43, 3.63], [3.9, 9.53, 5.24], [3.59, 12.75, 6.95], [7.01, 13.25, 0.43], [2.37, 9.25, 1.63], [5.08, 3.55, 12.2], [9.7, 5.95, 7.28], [2.2, 12.44, 10.29], [10.7, 0.63, 4.76], [2.88, 6.47, 12.8]], "Te": [[0.61, 8.14, 10.68], [2.29, 3.92, 1.36], [1.27, 2.59, 12.19], [9.01, 4.25, 13.41], [4.18, 6.06, 0.61], [8.8, 8.61, 9.71], [6.69, 7.61, 13.45], [11.3, 1.97, 10.97], [0.01, 0.2, 12.59], [13.57, 8.58, 13.05], [12.18, 10.86, 9.73], [9.93, 6.46, 11.1], [13.73, 2.38, 8.93], [13.26, 5.04, 9.32], [6.49, 9.78, 11.77], [9.94, 10.46, 11.33]]}}, "density": {"method": "The volume that VASP's r²SCAN+rVV10 gave after the learned potential's quench.", "known_error": "It was about 4% under the measured density in 32 chalcogenide glasses and films.", "g_per_cm3": 3.4}, "thermal_conductivity": {"method": "Calculated by the harmonic theory of Allen and Feldman, in r²SCAN+rVV10 without spin, by our plane-wave PAW DFT code. That relaxed the cell's atoms again at its volume, to 0.003 eV/Å, and found its force constants by perturbation theory, at 300 eV and Γ. They were interpolated to 4×4×4 wavevectors. The long-ranged forces of the Born charges are left out in this cell, where the filled and empty levels at that k-point, which may be a defect's, lie within 0.5 eV, and the levels there are smeared by 0.05 eV. A mode's diffusivity sums its couplings to the others by the heat flux, and we gave that sum's delta function a Gaussian's standard deviation of 0.54 meV, which is four spacings of the lower half of the modes. The modes have Bose–Einstein statistics, and the structure is frozen at every temperature. Anharmonicity, the long free paths of sound waves, any electrons' heat and a film's interfaces are left out.", "known_error": "It usually reads low, and it failed its check on changes. For about 35 chalcogenide glasses and films at room temperature, it gave a median of about 0.75 of the measured value, and 0.6 to 1.15 for eight in ten. Most bulk selenides read about 0.7, as did Ge₂Sb₂Te₅, the best-measured film, while one laboratory's films and two Te-rich glasses mostly read high. It followed the changes among bulk Ge–Ga–Se glasses, but among like tellurides it did worse than assuming none. Other temperatures are unchecked, and many such glasses soften or crystallise below 600 K.", "at_300_k_w_per_m_k": 0.18, "along_x_y_and_z_at_300_k_w_per_m_k": [0.11, 0.25, 0.18], "by_temperature_w_per_m_k": {"100 K": 0.149, "150 K": 0.164, "200 K": 0.172, "250 K": 0.177, "300 K": 0.18, "400 K": 0.183, "500 K": 0.185, "600 K": 0.185}}, "run_times": ["r²SCAN+rVV10 relaxation, perturbation theory and Allen–Feldman sums in our DFT code (100 atoms): 649 s on 16 vCPUs (AMD EPYC)."]}